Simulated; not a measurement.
{"material": "amorphous Hf₅₆Ta₃₉Si₅ oxide", "family": "amorphous high-κ oxides", "design": {"base": "Hf", "second": "Si", "second_percent": 5, "third": "Ta", "third_percent": 39, "fourth": null, "fourth_percent": 0, "nitrogen": 0}, "nominal_atomic_percent": {"Hf": 17.53, "O": 68.7, "Si": 1.56, "Ta": 12.21}, "method": "One cell of this glass, which learned potentials quenched from the melt and DFT then relaxed. One cell's values scatter about the glass's. Springs kept the hot anions from pairing. So fast a quench leaves more disorder than a real glass has, and the composition may really crystallise or unmix. VASP then calculated the cells in r²SCAN+rVV10 at one k-point, without spin. A cell counts as relaxed if no force is over 0.15 eV/Å. A learned potential proposes how the ions follow a strain or a field, and directions in which it slides are pinned. That can leave one cell's modulus a fifth too high. The moduli are Voigt's averages, an upper bound. Neighbours are counted within 1.32 times the cation's usual distance to its three nearest anions, and their means are over the cations. The mean bond length averages each kind of bond's median. The formation energy is from the elements' crystals and molecules, whose runs had their own cutoff and k-meshes, with no correction. The electrons' responses are plain r²SCAN's. The spectrum is of independent electrons on a finer mesh, with the empty bands raised by HSE06's shift. Tauc's line is fitted where α is 30,000 to 200,000 per cm, and no gap is given where it ends well below the cells' lowest transitions. The index is at 633 nm, from ε∞ in a finite field, with that spectrum's dispersion.", "check_against_measurements": {"summary": "Against measurements on dense films and bulk glasses of oxides and oxynitrides, this method's mean error, and its root-mean-square error in a change, were: density 1% low and 5% (45 cases); Young's modulus 18% low and 21% (29 cases); index 1% high and 3% (34 cases); dielectric constant κ 3% low and 37% (76 cases); Tauc gap 13% low and 23% (31 cases, and 1 with no value). Over amorphous materials of all sorts, they were 1% high and 2% for 50 bond lengths, and 1% high and 13% for 53 coordination numbers. No formation energy or thermal conductivity was compared.", "properties": {"density": {"bar": "met", "least_change_taken_as_resolved": "12%"}, "Young's modulus": {"bar": "missed, with an error in a change of 21% (23% among films), against a bar of 11% and 64% for predicting no change", "least_change_taken_as_resolved": "26%"}, "refractive index": {"bar": "missed, with an error in a change of 4.1% among films, against a bar of 3.5% and 19% for predicting no change", "least_change_taken_as_resolved": "7%"}, "dielectric constant κ": {"bar": "missed, with an error in a change of 37% (45% among films), against a bar of 15% and 90% for predicting no change", "least_change_taken_as_resolved": "57%"}, "Tauc gap": {"bar": "missed, with an error in a change of 23%, against a bar of 9% and 39% for predicting no change", "least_change_taken_as_resolved": "26%"}, "mean bond length": {"bar": "missed, with an error in a change of 2.7% among films, against a bar of 2% and 22% for predicting no change", "least_change_taken_as_resolved": "4%"}, "mean coordination number": {"bar": "missed, with an error in a change of 13% (15% among films), against a bar of 10% and 69% for predicting no change", "least_change_taken_as_resolved": "17%"}}}, "atoms_in_the_cell": {"Hf": 17, "O": 68, "Si": 2, "Ta": 12}, "density_g_per_cm3": 8.217, "youngs_modulus_gpa": 113.95, "mean_coordination": 5.903, "mean_bond_length_angstrom": 2.026, "formation_energy_ev_per_atom": -3.368, "bulk_modulus_gpa": 91.819, "shear_modulus_gpa": 44.059, "failures": [], "structure_from_the_learned_potential": {"cubic_cell_side_angstrom": 10.9, "positions_angstrom": {"Hf": [[0.958, 4.724, 8.959], [2.667, 8.27, 2.117], [9.983, 4.518, 4.673], [5.73, 8.292, 1.702], [10.808, 8.254, 4.492], [1.228, 1.427, 9.43], [7.395, 7.342, 4.397], [6.747, 5.608, 9.857], [3.782, 0.658, 0.774], [1.5, 7.875, 7.428], [10.467, 2.686, 1.08], [0.498, 10.621, 2.188], [10.191, 10.268, 7.731], [4.938, 5.239, 3.208], [0.404, 7.785, 10.455], [2.031, 2.397, 3.497], [9.291, 2.615, 7.469]], "O": [[0.287, 3.211, 10.186], [8.456, 9.63, 8.613], [1.304, 0.485, 7.485], [6.191, 0.094, 7.646], [5.077, 3.827, 7.65], [1.727, 6.501, 2.536], [8.355, 2.898, 0.85], [2.651, 4.741, 10.202], [6.257, 5.716, 5.117], [9.43, 10.643, 1.481], [9.886, 8.085, 2.605], [3.839, 4.854, 1.638], [4.23, 9.548, 3.19], [6.45, 3.742, 2.739], [1.164, 9.141, 0.885], [2.701, 7.175, 0.194], [9.416, 8.11, 10.806], [1.462, 9.21, 3.4], [4.818, 1.775, 8.912], [7.049, 9.503, 0.373], [6.628, 6.305, 2.503], [7.252, 2.54, 7.17], [3.991, 2.731, 3.455], [7.216, 1.123, 10.059], [0.554, 9.165, 8.924], [10.184, 10.273, 3.986], [0.452, 5.756, 0.066], [8.6, 5.736, 3.722], [2.412, 2.955, 8.651], [3.139, 9.992, 6.086], [0.413, 6.704, 8.64], [3.611, 1.575, 6.521], [3.881, 2.544, 0.187], [1.215, 4.006, 4.548], [5.934, 7.127, 0.098], [10.819, 1.633, 2.974], [0.057, 6.21, 5.066], [2.06, 7.54, 5.424], [7.294, 8.797, 2.881], [5.787, 3.048, 5.319], [10.137, 1.167, 8.672], [4.17, 9.165, 0.657], [3.68, 5.274, 4.724], [2.106, 5.585, 7.218], [5.846, 8.429, 5.323], [8.163, 5.557, 0.456], [10.762, 3.914, 7.534], [7.778, 1.454, 3.758], [5.52, 8.918, 9.184], [0.391, 0.999, 0.433], [4.348, 7.17, 2.703], [1.346, 3.58, 1.814], [1.7, 1.031, 4.901], [2.381, 0.747, 2.169], [9.166, 0.476, 6.288], [8.923, 8.043, 5.251], [10.018, 2.589, 5.357], [5.524, 0.514, 4.949], [2.692, 0.303, 10.099], [6.209, 3.703, 10.324], [8.494, 3.424, 9.215], [7.047, 5.729, 7.933], [9.686, 3.959, 2.659], [8.515, 4.441, 6.088], [0.211, 9.08, 6.361], [5.472, 0.947, 2.055], [3.159, 8.053, 8.452], [4.711, 5.795, 9.41]], "Si": [[7.564, 2.691, 10.304], [2.376, 0.571, 6.285]], "Ta": [[4.656, 9.757, 4.954], [2.059, 5.239, 1.123], [4.235, 7.634, 9.902], [9.431, 1.021, 4.474], [5.814, 1.977, 3.564], [8.724, 8.992, 1.421], [6.657, 4.495, 6.508], [4.1, 3.534, 9.476], [5.421, 1.784, 7.122], [2.01, 5.629, 5.378], [7.991, 4.773, 2.116], [6.882, 10.243, 9.307]]}}, "structure_relaxed_by_dft": {"cubic_cell_side_angstrom": 10.867, "positions_angstrom": {"Hf": [[0.934, 4.714, 8.924], [2.662, 8.235, 2.135], [9.965, 4.521, 4.672], [5.721, 8.269, 1.707], [10.795, 8.222, 4.475], [1.216, 1.42, 9.403], [7.389, 7.332, 4.396], [6.731, 5.591, 9.818], [3.775, 0.653, 0.759], [1.498, 7.851, 7.399], [10.429, 2.677, 1.078], [0.508, 10.585, 2.182], [10.151, 10.228, 7.702], [4.938, 5.218, 3.201], [0.398, 7.764, 10.423], [2.023, 2.392, 3.482], [9.261, 2.585, 7.425]], "O": [[0.273, 3.202, 10.157], [8.42, 9.582, 8.566], [1.279, 0.499, 7.464], [6.15, 0.068, 7.591], [5.063, 3.821, 7.625], [1.722, 6.469, 2.578], [8.326, 2.89, 0.844], [2.616, 4.729, 10.172], [6.244, 5.687, 5.075], [9.392, 10.642, 1.492], [9.87, 8.063, 2.589], [3.839, 4.853, 1.62], [4.217, 9.508, 3.18], [6.449, 3.726, 2.721], [1.165, 9.106, 0.898], [2.676, 7.14, 0.213], [9.38, 8.108, 10.755], [1.475, 9.194, 3.408], [4.799, 1.775, 8.874], [7.018, 9.473, 0.378], [6.631, 6.297, 2.487], [7.224, 2.52, 7.127], [3.983, 2.736, 3.433], [7.186, 1.115, 10.015], [0.553, 9.144, 8.895], [10.157, 10.229, 3.981], [0.43, 5.746, 0.088], [8.597, 5.735, 3.721], [2.396, 2.953, 8.612], [3.109, 9.956, 6.086], [0.394, 6.687, 8.615], [3.575, 1.595, 6.477], [3.862, 2.543, 0.191], [1.213, 4.004, 4.532], [5.898, 7.08, 0.106], [10.787, 1.636, 2.966], [0.064, 6.204, 5.111], [2.087, 7.523, 5.396], [7.282, 8.781, 2.884], [5.76, 3.034, 5.291], [10.091, 1.154, 8.663], [4.151, 9.119, 0.651], [3.696, 5.23, 4.73], [2.112, 5.575, 7.22], [5.83, 8.387, 5.328], [8.154, 5.547, 0.435], [10.733, 3.891, 7.495], [7.754, 1.464, 3.742], [5.503, 8.872, 9.16], [0.396, 0.989, 0.436], [4.346, 7.138, 2.717], [1.359, 3.544, 1.806], [1.656, 1.012, 4.873], [2.377, 0.752, 2.162], [9.143, 0.494, 6.276], [8.91, 8.04, 5.252], [10.0, 2.587, 5.335], [5.49, 0.507, 4.914], [2.686, 0.285, 10.059], [6.183, 3.691, 10.302], [8.453, 3.42, 9.165], [7.019, 5.742, 7.893], [9.68, 3.959, 2.653], [8.495, 4.42, 6.079], [0.232, 9.064, 6.329], [5.461, 0.927, 2.035], [3.144, 8.029, 8.438], [4.684, 5.749, 9.388]], "Si": [[7.534, 2.684, 10.267], [2.349, 0.57, 6.259]], "Ta": [[4.631, 9.708, 4.957], [2.048, 5.22, 1.13], [4.208, 7.6, 9.893], [9.417, 1.022, 4.444], [5.804, 1.967, 3.542], [8.694, 8.983, 1.413], [6.635, 4.484, 6.489], [4.074, 3.537, 9.44], [5.392, 1.771, 7.077], [2.027, 5.611, 5.37], [7.982, 4.773, 2.107], [6.847, 10.204, 9.258]]}}, "run_times": ["melt and quench on the learned potential PET-MAD-S 1.6 (with VASP's single points, to correct its pressure), 6 runs (99 atoms): 5,864 to 8,347 s each on 4 vCPUs (AMD EPYC).", "r²SCAN+rVV10 relaxation in VASP, 6 runs (99 atoms): 377 to 1,571 s each on 16 vCPUs (AMD EPYC, Intel Xeon).", "r²SCAN response to a field in VASP, 4 runs (99 atoms): 1,321 to 2,282 s each on 16 vCPUs (AMD EPYC, Intel Xeon).", "r²SCAN+rVV10 force constants in VASP, 4 runs (99 atoms): 435 to 978 s each on 16 vCPUs (AMD EPYC, Intel Xeon).", "r²SCAN+rVV10 elastic constants in VASP, 6 runs (99 atoms): 619 to 1,515 s each on 16 vCPUs (AMD EPYC, Intel Xeon).", "HSE06 levels in VASP, 4 runs (99 atoms): 188 to 252 s each on 16 vCPUs (AMD EPYC, Intel Xeon).", "r²SCAN optical spectrum in VASP, 4 runs (99 atoms): 729 to 1,158 s each on 16 vCPUs (AMD EPYC)."]}